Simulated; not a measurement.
{"formula": "Sr3GeO5", "space_group": "P4/ncc", "property": "point defect", "of": {"defect": "Sb on Ge's site"}, "method": {"name": "DD-RSH-CAM supercell at one k-point, with the atoms held where r²SCAN left them after a search in PBEsol, and corrected for its size", "program": "VASP 6.6.1, with our DFT code for the band gap and the permittivities, and pydefect 0.10.1 for the correction", "known_error": "Seventeen donors' levels were 0.19 eV from measured ones on average, but the six deeper than 0.1 eV were 0.4 off and the worst 1.7."}, "notes": ["Charges from +1 to −1 were calculated, in a supercell of 72 atoms whose images lie 10.0 Å apart. There, at one mean-value k-point, away from Γ, VASP relaxed eight defect structures with PBEsol, and then, with r²SCAN, the best at each charge that the defect held. A relaxation stops, often at its first step in the second functional, once it is predicted to gain under 4 meV more in the first or 8 meV in the second, and that gain is counted. One that runs out of steps may have up to 50 meV left. The size correction (after Kumagai and Oba) uses a static permittivity of 11.0 to 14.0 by axis.", "Only the nearest neighbours are listed, so longer bonds may be left out.", "In our tests on nine oxides of Zn, Cd or main-group metals, DD-RSH-CAM's gap was always wider than the measured one, by 0.7 eV on average. So this gap may be too wide, and levels may lie nearer one edge or both than is given.", "The remaining notes are on the crystal's structure and ground state.", "The gap in r²SCAN is typically 20 to 30% too narrow, by our tests."], "caution": "Some of these results are doubtful; see the notes after them.", "values": {"host_band_gap_eV": 6.31, "stable_charges": [1, -1], "transition_levels": [{"charges": "+1/-1", "above_valence_band_eV": 3.93, "below_conduction_band_eV": 2.38}]}, "structure": {"origin_choice": 2, "cell": {"a": 7.074, "c": 11.116}, "sites": [["Sr", "4c", 0.25, 0.25, 0.0114], ["Sr", "8f", 0.0558, 0.9442, 0.25], ["Ge", "4b", 0.75, 0.25, 0], ["O", "4c", 0.25, 0.25, 0.2921], ["O", "16g", 0.0755, 0.663, 0.4023]], "relaxed_in": "r²SCAN", "starting_structure": "a calculated one from the Alexandria database"}, "ground_state": {"method": "r²SCAN", "program": "our DFT code", "energy_above_hull_meV_per_atom": 6, "magnetic_order": "none"}, "notes_on_the_results": {"notes": ["VASP then ran DD-RSH-CAM on three of the defect's structures and on the perfect cell, with the atoms held. Those are the states that were stable in r²SCAN or might become so, and the hybrid hasn't tested any other charge. The valence-band top is the perfect cell's highest level, moved by r²SCAN's step from its k-point to the true top, and the gap of 6.3 eV is DD-RSH-CAM's by our DFT code. DD-RSH-CAM's share of exact exchange falls from 100% at short range to 30% at long range, which is the inverse of the crystal's electronic permittivity, and is half way between at 0.3 Å.", "As the Fermi level rises through the gap, the defect's charge goes from +1 to −1. (+1/−1) lies 3.93 eV above the valence-band top and 2.38 eV below the conduction-band bottom. It takes more than one electron at once (negative U), and there the charge 0 lies 0.15 eV higher.", "Counting from the valence-band top, the study from r²SCAN's energies, in HSE06's gap of 4.6 eV, has (+1/−1) at 2.52 eV. That puts (+1/−1) 2.11 eV below HSE06's conduction-band bottom.", "At a charge of +1, it has 4 O at 1.87 Å, where Ge had 4 O at 1.76 Å. At a charge of −1, it has 4 O at 1.99 to 2.07 Å, where Ge had 4 O at 1.76 Å, and lies 0.5 Å off the site, and one O atom has moved 0.8 Å off its site.", "At a charge of −1, DD-RSH-CAM leaves a force of 1.5 eV/Å, net of any in the perfect cell, on an atom, so that state might gain up to some tenths of an eV by relaxing."]}, "run_times": {"this_property": ["Our DFT code, r²SCAN DFPT permittivity and Born charges with their ground state (36 atoms, 16 k-points, further k-points of its own for the field's response): 30 s on 16 vCPUs (AMD EPYC).", "Our DFT code, RPA@r²SCAN dielectric matrix at one q-point with its ground state (36 atoms, 2 k-points, 2,320 empty bands, 100 eV screening cutoff): 4.8 min on 16 vCPUs (Intel Xeon).", "Our DFT code, DD-RSH-CAM single point (36 atoms, 18 k-points): 2.9 min on 16 vCPUs (Intel Xeon).", "Our DFT code, DD-RSH-CAM's screened stand-in single point with band energies (36 atoms, 18 k-points, bands at 1 k-point): 1.7 min on 16 vCPUs (AMD EPYC).", "Our DFT code, r²SCAN single point (36 atoms, 16 k-points): 12 s on 4 vCPUs (Intel Xeon).", "Our DFT code, HSE06 single point with band energies (36 atoms, 18 k-points, bands at 1 k-point): 2.5 min on 16 vCPUs (Intel Xeon).", "Our DFT code, r²SCAN single point with band energies (36 atoms, 32 k-points, bands at 4 k-points): 21 s on 4 vCPUs (Intel Xeon).", "Our DFT code, r²SCAN DFPT Γ-point phonons, permittivity and Born charges with their ground state (36 atoms, 16 k-points, further k-points of its own for the field's response): 1.8 min on 16 vCPUs (AMD EPYC).", "pydefect, finite-size charge corrections, 9 runs: 2 to 4 s each on 4 vCPUs, summing to 21 s.", "Its runs, timed or not, include those on the perfect crystal, and the semilocal search for the defect's structures."]}}